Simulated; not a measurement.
{"formula": "CsK2CdH5", "space_group": "I4/mcm", "property": "orbital make-up of the electronic states", "method": {"name": "r²SCAN, with Löwdin's projections of the states", "program": "our DFT code", "known_error": "In our tests on 61 crystals, our DFT code and VASP agreed within 0.05 eV on a centre and 1 point on a share nine times in ten, but another choice of orbitals often changes a share by 10 to 60% of itself, and typically moves a centre by 0.1 eV, or by 0.3 for an early metal's d and 0.7 for a metal's p."}, "notes": ["Our DFT code projects the states on free atoms' orbitals, made orthogonal by Löwdin's method, and our own script averages over energy, so counts and shares are approximate.", "A shell's centre is the mean energy of the middle 80% of its filled states, over all its element's atoms, and its marks are the means around their 10% and 90% points. Its count includes its share of the bonds, so a formally empty shell has one too.", "In our tests against measurement (in arXiv:1505.05245 and arXiv:2007.11150), r²SCAN put the d states of Zn and Cd 1.6 to 3.2 eV too high.", "The shares of the highest filled and the lowest empty state are means over any states that are degenerate with them. Those within 0.3 eV can differ, since a flatter band nearby can outweigh that state.", "The empty d shell of Cs isn't projected on, so the other atoms' shares take in part of that weight.", "These states are calculated without spin–orbit coupling, which would split Cs 5p.", "The remaining notes are on the crystal's structure and ground state.", "The gap in r²SCAN is typically 20 to 30% too narrow, by our tests."], "caution": "Some of these results are doubtful; see the notes after them.", "structure": {"cell": {"a": 7.842, "c": 12.077}, "sites": [["Cs", "4a", 0, 0, 0.25], ["K", "8h", 0.1809, 0.6809, 0], ["Cd", "4b", 0, 0.5, 0.25], ["H", "4c", 0, 0, 0], ["H", "16l", 0.1288, 0.6288, 0.3455]], "relaxed_in": "r²SCAN", "starting_structure": "a calculated one from the Alexandria database"}, "values": {"filled_shells": {"Cs 5p": {"electrons_per_atom": 6.0, "centre_eV": -8.02, "lower_mark_eV": -8.2, "upper_mark_eV": -7.5}, "K 3p": {"electrons_per_atom": 6.0, "centre_eV": -13.68, "lower_mark_eV": -13.8, "upper_mark_eV": -13.6}, "Cd 4d": {"electrons_per_atom": 10.0, "centre_eV": -7.66, "lower_mark_eV": -7.9, "upper_mark_eV": -7.2}, "H 1s": {"electrons_per_atom": 1.6, "centre_eV": -1.66, "lower_mark_eV": -5.3, "upper_mark_eV": -0.4}}, "shares_within_0.3_eV_of_the_valence_band_top_percent": {"H 1s": 85, "the rest": 15}, "shares_within_0.3_eV_of_the_conduction_band_bottom_percent": {"H 1s": 5, "the rest": 95}, "shares_of_the_highest_filled_state_percent": {"H 1s": 93, "the rest": 7}, "shares_of_the_lowest_empty_state_percent": {"H 1s": 2, "the rest": 98}}, "ground_state": {"method": "r²SCAN", "program": "our DFT code", "energy_above_hull_meV_per_atom": 6, "magnetic_order": "none"}, "notes_on_the_results": {"notes": ["Energies are from the valence-band top, and states are counted down to −12 eV, or −17 for Cs 5p, K 3p and Cd 4d. A shell may have gaps between its marks, so its centre is a mean and needn't be a level. Weight in a distant band can pull a mark far out, and the centre too.", "The highest energy at which Cs 5p holds most of the states is −7.89 eV, with no empty range between that and the next filled states. The highest energy at which K 3p holds most of the states is −13.54 eV, and the next band begins 5.30 eV above that.", "The rest of the states lies in shells that aren't named, such as most elements' outer s, or in no orbital, as between the atoms. At the conduction-band bottom it is so large that the named shells are a poor description. Most metals' empty p shells aren't projected on, so their neighbours' counts and shares take in part of that weight."]}, "run_times": {"this_property": ["Our DFT code, r²SCAN single point with density of states (18 atoms, 4×4×4 k-mesh, 9×9×9 k-mesh for the density of states): 22 s on 16 vCPUs (Intel Xeon)."]}}